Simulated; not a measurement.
{"material": "amorphous Si₂₅Ge₂₂Sb₂₂Te₃₁", "family": "selector and phase-change alloys", "design": {"base": "Sb", "second": "Te", "second_percent": 31, "third": "Ge", "third_percent": 22, "fourth": "Si", "fourth_percent": 25}, "nominal_atomic_percent": {"Ge": 22.0, "Sb": 22.0, "Si": 25.0, "Te": 31.0}, "method": "One cell of this glass, which learned potentials quenched from the melt and DFT then relaxed. One cell's values scatter about the glass's. The melts were cooled under a load, which was chosen to bring six trial glasses near their measured densities. So fast a quench leaves more disorder than a real glass has, and the composition may really crystallise or unmix. VASP then calculated the cells in r²SCAN+rVV10 at one k-point, without spin. A cell counts as relaxed if no force is over 0.15 eV/Å. A learned potential proposes how the ions follow a strain or a field, and directions in which it slides are pinned. That can leave one cell's modulus a fifth too high. The moduli are Voigt's averages, an upper bound. Neighbours are counted within 0.4 Å of the sum of their covalent radii but not across four-membered rings, and their means are over the atoms. The mean bond length averages each kind of bond's median. The formation energy is from the elements' crystals and molecules, whose runs had their own cutoff and k-meshes, with no correction. The electrons' responses are plain r²SCAN's. The spectrum is of independent electrons on a finer mesh, with the empty bands raised by HSE06's shift. Tauc's line is fitted where α is 100,000 to 400,000 per cm. The index is at 1550 nm, from that spectrum alone. The index leaves out the defects' absorption, below the Tauc gap or under 0.25 eV in r²SCAN. A nearly gapless cell's index can be a fifth from the others'.", "check_against_measurements": {"summary": "Against measurements on chalcogenide films and glasses, this method's mean error, and its root-mean-square error in a change, were: density 3% low and 4% (32 cases, and 1 with no value); Young's modulus 14% low and 20% (32 cases); index 7% high and 11% (18 cases); dielectric constant κ 4% high and 24% (8 cases, and 2 with no value); Tauc gap 22% low and 29% (27 cases). Over amorphous materials of all sorts, they were 1% high and 2% for 50 bond lengths, and 1% high and 13% for 53 coordination numbers. Between like materials the Tauc gap did no better than predicting no change. There were too few cases to judge dielectric constant κ. No formation energy or thermal conductivity was compared.", "properties": {"density": {"bar": "met", "least_change_taken_as_resolved": "10%"}, "Young's modulus": {"bar": "missed, with an error in a change of 20%, against a bar of 13% and 44% for predicting no change", "least_change_taken_as_resolved": "22%"}, "refractive index": {"bar": "missed, with an error in a change of 11%, against a bar of 3.5% and 22% for predicting no change", "least_change_taken_as_resolved": "13%"}, "mean bond length": {"bar": "missed, with an error in a change of 2.7% among films, against a bar of 2% and 22% for predicting no change", "least_change_taken_as_resolved": "4%"}, "mean coordination number": {"bar": "missed, with an error in a change of 13% (15% among films), against a bar of 10% and 69% for predicting no change", "least_change_taken_as_resolved": "17%"}}, "failed": {"Tauc gap, between like materials": "an error in a change of 29%, against a bar of 9% and 24% for predicting no change"}}, "atoms_in_the_cell": {"Ge": 22, "Sb": 22, "Si": 25, "Te": 31}, "density_g_per_cm3": 4.959, "youngs_modulus_gpa": 40.586, "mean_coordination": 3.22, "mean_bond_length_angstrom": 2.605, "formation_energy_ev_per_atom": 0.101, "bulk_modulus_gpa": 26.488, "shear_modulus_gpa": 16.305, "failures": [], "structure_from_the_learned_potential": {"cubic_cell_side_angstrom": 14.426, "positions_angstrom": {"Ge": [[8.826, 11.221, 2.5], [5.719, 8.98, 9.105], [3.952, 10.711, 9.525], [7.45, 11.402, 4.543], [11.773, 1.131, 8.421], [4.164, 3.088, 7.617], [2.462, 9.231, 10.956], [4.267, 1.883, 9.868], [8.703, 10.988, 8.562], [3.685, 0.633, 1.04], [7.528, 13.207, 14.009], [13.286, 6.724, 3.358], [3.433, 10.629, 5.079], [3.113, 12.785, 6.116], [11.396, 13.514, 9.748], [9.123, 13.599, 10.733], [8.557, 4.807, 13.185], [0.765, 0.039, 9.651], [5.314, 5.27, 7.082], [10.855, 1.589, 13.51], [4.606, 12.896, 1.941], [6.068, 13.326, 3.871]], "Sb": [[5.741, 7.895, 3.086], [1.684, 3.947, 8.266], [2.086, 12.28, 8.468], [5.692, 2.294, 0.38], [9.852, 3.818, 2.508], [10.1, 1.906, 6.411], [4.924, 3.338, 3.498], [0.393, 8.456, 9.515], [1.494, 8.848, 5.596], [2.229, 2.614, 2.418], [8.564, 7.849, 6.066], [10.733, 6.134, 4.024], [0.194, 9.44, 1.276], [11.376, 11.09, 8.681], [11.992, 7.745, 13.595], [8.975, 12.574, 6.366], [5.853, 9.457, 5.493], [13.448, 13.443, 11.482], [3.5, 6.797, 11.624], [12.415, 9.351, 10.839], [0.07, 10.472, 7.519], [12.175, 10.536, 0.1]], "Si": [[5.83, 11.724, 0.26], [3.142, 11.243, 2.809], [6.976, 13.854, 7.484], [4.904, 0.079, 11.41], [1.764, 3.27, 12.342], [13.972, 0.646, 7.661], [1.968, 1.52, 4.79], [1.899, 2.164, 10.22], [7.682, 5.592, 6.825], [4.826, 10.984, 12.699], [13.358, 3.503, 5.348], [8.047, 8.708, 8.449], [0.581, 2.368, 6.514], [4.175, 1.831, 5.562], [12.859, 1.437, 12.159], [3.953, 3.66, 13.309], [5.122, 14.135, 5.942], [6.615, 0.706, 12.926], [13.983, 8.99, 3.78], [9.223, 7.246, 9.902], [7.232, 12.641, 9.536], [1.319, 13.699, 4.779], [10.856, 9.977, 2.282], [8.853, 13.472, 1.541], [5.279, 12.282, 10.809]], "Te": [[4.15, 5.806, 4.767], [7.898, 3.863, 5.012], [9.134, 11.752, 12.581], [11.059, 4.175, 14.175], [7.794, 1.703, 8.235], [8.737, 1.632, 11.78], [10.066, 7.638, 1.656], [9.137, 7.483, 12.451], [14.422, 2.337, 13.937], [3.968, 7.158, 8.358], [3.986, 5.951, 14.365], [7.904, 0.659, 3.233], [8.399, 4.955, 9.213], [11.638, 7.217, 9.212], [5.941, 8.827, 11.868], [5.288, 3.912, 11.163], [2.849, 0.102, 12.947], [11.484, 4.42, 6.809], [12.356, 2.112, 3.588], [0.917, 12.485, 2.543], [3.378, 8.938, 1.757], [11.187, 14.215, 0.989], [14.254, 6.58, 0.907], [0.532, 5.318, 4.71], [11.917, 10.237, 4.534], [2.29, 10.949, 12.868], [13.5, 13.342, 5.882], [12.29, 2.992, 10.246], [7.597, 5.264, 1.214], [7.252, 9.753, 1.01], [0.884, 5.568, 11.669]]}}, "structure_relaxed_by_dft": {"cubic_cell_side_angstrom": 14.409, "positions_angstrom": {"Ge": [[8.844, 11.226, 2.506], [5.731, 8.964, 9.103], [3.958, 10.7, 9.429], [7.427, 11.353, 4.52], [11.853, 1.2, 8.389], [4.101, 3.066, 7.643], [2.494, 9.262, 10.921], [4.135, 1.991, 9.924], [8.781, 10.987, 8.54], [3.732, 0.618, 1.025], [7.513, 13.19, 13.968], [13.24, 6.637, 3.225], [3.409, 10.55, 5.03], [3.033, 12.652, 6.167], [11.411, 13.586, 9.731], [9.14, 13.632, 10.693], [8.468, 4.826, 13.189], [0.993, 0.066, 9.82], [5.31, 5.225, 7.122], [10.835, 1.614, 13.453], [4.597, 12.87, 1.947], [6.039, 13.283, 3.903]], "Sb": [[5.724, 7.823, 3.094], [1.645, 4.077, 8.222], [1.911, 12.051, 8.468], [5.731, 2.278, 0.367], [9.676, 3.859, 2.501], [10.18, 1.898, 6.306], [4.9, 3.258, 3.515], [0.406, 8.393, 9.526], [1.619, 8.581, 5.419], [2.219, 2.541, 2.425], [8.665, 7.87, 6.079], [10.753, 6.077, 4.068], [0.206, 9.461, 1.242], [11.462, 11.165, 8.601], [11.885, 7.738, 13.672], [8.95, 12.558, 6.324], [5.837, 9.429, 5.504], [13.425, 13.512, 11.484], [3.517, 6.816, 11.581], [12.457, 9.496, 10.796], [0.119, 10.108, 7.284], [12.178, 10.59, 0.065]], "Si": [[5.826, 11.687, 0.254], [3.079, 11.245, 2.795], [6.936, 13.817, 7.482], [4.798, 0.106, 11.357], [1.765, 3.419, 12.366], [14.114, 0.637, 7.835], [1.945, 1.455, 4.813], [1.749, 2.356, 10.255], [7.666, 5.637, 6.819], [4.81, 11.026, 12.653], [13.352, 3.379, 5.324], [8.074, 8.717, 8.437], [0.61, 2.355, 6.558], [4.142, 1.759, 5.612], [12.854, 1.53, 12.092], [4.026, 3.706, 13.279], [5.051, 14.022, 5.984], [6.552, 0.699, 12.873], [14.006, 8.876, 3.739], [9.234, 7.248, 9.902], [7.266, 12.621, 9.524], [1.254, 13.624, 4.858], [10.934, 10.04, 2.31], [8.827, 13.484, 1.542], [5.265, 12.302, 10.748]], "Te": [[4.128, 5.726, 4.763], [7.87, 3.864, 5.039], [9.159, 11.752, 12.522], [10.99, 4.2, 14.184], [7.711, 1.686, 8.171], [8.686, 1.67, 11.728], [10.151, 7.706, 1.673], [9.005, 7.452, 12.443], [14.39, 2.45, 13.919], [3.942, 7.155, 8.29], [4.064, 5.987, 14.357], [7.877, 0.658, 3.28], [8.473, 4.955, 9.179], [11.683, 7.171, 9.403], [5.992, 8.87, 11.862], [5.415, 3.939, 11.131], [2.794, 0.093, 12.98], [11.498, 4.466, 6.707], [12.205, 1.875, 3.745], [0.858, 12.531, 2.549], [3.38, 8.931, 1.73], [11.162, 14.175, 0.892], [14.258, 6.602, 0.76], [0.531, 5.089, 4.41], [11.997, 10.173, 4.6], [2.273, 10.991, 12.851], [13.475, 13.306, 6.101], [12.12, 3.106, 10.231], [7.505, 5.3, 1.27], [7.255, 9.725, 1.002], [0.841, 5.733, 11.783]]}}, "run_times": ["melt and quench on a learned NEP in LAMMPS, and an anneal on PET-MAD-S 1.6, 6 runs (100 atoms): 1,041 to 1,417 s each on 4 vCPUs (AMD EPYC).", "r²SCAN+rVV10 relaxation in VASP, 6 runs (100 atoms): 359 to 898 s each on 16 vCPUs (AMD EPYC, Intel Xeon).", "r²SCAN response to a field in VASP, 3 runs (100 atoms): 1,394 to 3,798 s each on 16 vCPUs (AMD EPYC, Intel Xeon).", "r²SCAN+rVV10 force constants in VASP, 3 runs (100 atoms): 396 to 536 s each on 16 vCPUs (AMD EPYC, Intel Xeon).", "r²SCAN+rVV10 elastic constants in VASP, 6 runs (100 atoms): 642 to 1,147 s each on 16 vCPUs (AMD EPYC, Intel Xeon).", "HSE06 levels in VASP, 4 runs (100 atoms): 134 to 180 s each on 16 vCPUs (AMD EPYC, Intel Xeon).", "r²SCAN optical spectrum in VASP, 4 runs (100 atoms): 321 to 669 s each on 16 vCPUs (AMD EPYC, Intel Xeon).", "r²SCAN response to a field in VASP, with no result: 85 s on 16 vCPUs (Intel Xeon)."]}